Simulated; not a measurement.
{"formula": "Mn2PdTe4", "space_group": "C2/m", "property": "altermagnetism and spin splitting", "method": {"name": "r²SCAN", "program": "dft", "known_error": "Its classing of a given order agreed with a second analysis for all 137 antiferromagnets in our tests, so it is as sure as the calculated order and structure."}, "notes": ["In the calculated order, spins are opposed in all of the Mn–Mn pairs at 3.68 Å and in none at 4.09 Å. The real crystal's pattern can be another.", "The values leave out spin–orbit coupling.", "The remaining notes are on the crystal's structure and ground state.", "r²SCAN can give a metal moments that are too large, or that the real one lacks, and can choose the wrong order."], "values": {"is_altermagnet": false, "largest_spin_moment_within_a_sphere_μB": 3.97}, "structure": {"cell": {"a": 13.887, "b": 4.09, "c": 6.923, "beta": 118.92}, "sites": [["Mn", "4i", 0.2563, 0, 0.2858], ["Pd", "2a", 0, 0, 0], ["Te", "4i", 0.1128, 0, 0.4495], ["Te", "4i", 0.3634, 0, 0.0231]], "relaxed_in": "r²SCAN", "starting_structure": "a calculated one from the Alexandria database"}, "ground_state": {"method": "r²SCAN", "program": "dft", "energy_above_hull_meV_per_atom": 71, "magnetic_order": "antiferromagnetic"}, "notes_on_the_results": {"notes": ["It isn't an altermagnet, since a translation takes one spin's atoms to the other's, which makes the two spins' bands the same at every k-point. None of the orders that were searched is one."]}}